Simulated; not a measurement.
{"material": "amorphous Ga₄₁Sn₃₈Zn₂₁ oxide", "nominal_atomic_percent": {"Ga": 15.86, "O": 61.32, "Sn": 14.7, "Zn": 8.12}, "how_its_cells_were_made": "The learned potential PET-MAD-S 1.6 cooled 6 melts of about 101 atoms (starting temperature 3400 to 3800 K) at 76 to 83 K/ps, with its pressure corrected to DFT's, to 45% of their starting temperature, and then to 300 K in a few ps. VASP, in r²SCAN+rVV10 without spin, then relaxed each glass's atoms and volume at 0 K. Springs kept the hot anions from pairing. So fast a quench leaves more disorder than a real glass has, and the composition may really crystallise or unmix.", "cell": "Number 6 of 6. One cell's values scatter about the glass's.", "atoms_in_the_cell": {"Ga": 16, "O": 62, "Sn": 15, "Zn": 8}, "structure": {"method": "A learned potential's quench, last relaxed in r²SCAN+rVV10 by our DFT code.", "cubic_cell_side_angstrom": 10.828, "positions_angstrom": {"Ga": [[2.58, 0.78, 0.92], [0.37, 2.04, 6.79], [6.56, 7.82, 6.32], [6.77, 4.83, 10.19], [4.83, 5.61, 5.15], [9.23, 10.01, 0.9], [9.35, 4.79, 1.83], [7.66, 4.58, 7.06], [10.69, 1.94, 1.73], [5.02, 2.71, 6.46], [2.45, 4.38, 7.07], [1.21, 6.34, 0.93], [4.95, 2.41, 0.3], [10.43, 1.28, 9.78], [2.0, 3.61, 10.28], [7.68, 5.77, 4.48]], "O": [[3.82, 0.09, 4.17], [4.75, 7.38, 5.67], [4.24, 7.48, 8.7], [5.69, 5.97, 0.2], [2.02, 6.19, 6.45], [9.47, 1.0, 0.64], [8.79, 6.03, 3.01], [4.42, 0.81, 1.44], [0.22, 3.08, 10.64], [0.88, 1.69, 8.46], [1.06, 0.38, 10.79], [6.0, 2.0, 5.05], [0.97, 4.67, 3.57], [4.26, 4.4, 6.42], [6.63, 5.9, 6.3], [3.84, 6.86, 1.7], [6.54, 1.28, 0.11], [6.52, 8.71, 7.98], [3.39, 5.47, 3.88], [3.45, 1.95, 6.96], [5.8, 3.34, 9.73], [8.7, 4.57, 5.53], [3.2, 2.16, 10.41], [8.67, 9.22, 2.49], [2.62, 8.33, 4.09], [10.56, 5.13, 8.17], [8.97, 2.49, 9.11], [4.73, 3.4, 1.91], [10.39, 5.64, 0.46], [0.09, 0.38, 2.85], [9.78, 3.22, 2.7], [6.69, 0.5, 2.75], [10.13, 10.19, 9.21], [5.26, 0.66, 8.63], [6.02, 9.61, 5.43], [0.89, 7.18, 2.57], [8.2, 4.3, 0.44], [2.56, 9.83, 1.69], [8.96, 7.89, 7.5], [10.61, 6.65, 5.24], [2.3, 4.78, 0.93], [5.77, 8.93, 2.45], [7.93, 5.14, 8.79], [9.7, 1.98, 5.64], [1.76, 2.18, 1.93], [7.7, 7.72, 4.74], [2.05, 7.55, 10.62], [3.46, 9.46, 7.0], [3.48, 2.64, 4.11], [2.89, 10.16, 9.39], [8.4, 10.6, 5.05], [2.53, 4.56, 8.86], [0.99, 8.15, 8.18], [10.8, 9.08, 4.32], [1.05, 0.52, 5.84], [6.06, 5.25, 3.79], [7.78, 9.62, 10.59], [7.92, 0.4, 7.79], [1.15, 3.51, 6.07], [6.78, 2.9, 7.26], [10.75, 8.94, 0.77], [5.02, 9.09, 10.62]], "Sn": [[4.13, 7.21, 10.62], [10.28, 0.17, 4.72], [7.2, 9.57, 3.8], [2.64, 3.84, 2.76], [10.65, 6.85, 7.23], [6.12, 10.32, 0.95], [7.0, 1.74, 9.0], [0.91, 9.25, 2.56], [4.07, 9.23, 5.18], [8.35, 9.45, 8.57], [1.11, 9.32, 9.88], [1.65, 6.43, 4.39], [5.03, 1.57, 3.34], [4.73, 9.57, 8.61], [9.65, 4.35, 9.75]], "Zn": [[5.23, 5.49, 2.1], [2.77, 7.61, 7.51], [2.67, 1.31, 5.27], [2.88, 1.15, 8.61], [7.71, 1.38, 5.96], [3.86, 8.61, 2.44], [10.32, 3.83, 4.66], [9.55, 7.66, 3.78]]}}, "density": {"method": "The volume that VASP's r²SCAN+rVV10 gave after the learned potential's quench.", "known_error": "It was 4% from the measured density (root mean square) in 45 oxide glasses and dense films.", "g_per_cm3": 5.77}, "thermal_conductivity": {"method": "Calculated by the harmonic theory of Allen and Feldman, in r²SCAN+rVV10 without spin, by our plane-wave PAW DFT code. That relaxed the cell's atoms again at its volume, to 0.003 eV/Å, and found its force constants by perturbation theory, at 500 eV and Γ. They were interpolated to 4×4×4 wavevectors, with the long-ranged forces of the Born charges. A mode's diffusivity sums its couplings to the others by the heat flux, and we gave that sum's delta function a Gaussian's standard deviation of 1.1 meV, which is four spacings of the lower half of the modes. The modes have Bose–Einstein statistics, and the structure is frozen at every temperature. Anharmonicity, the long free paths of sound waves, any electrons' heat and a film's interfaces are left out.", "known_error": "It usually reads low, and it failed its check on films. For about 55 bulk oxide glasses at room temperature, it gave a median 0.8 of the measured value, and 0.65 to 1.1 for eight in ten. About a quarter of those were measured as diffusivities, which we multiplied by our own heat capacities. For 19 oxide and nitride films the median was 0.8 too, but that range was 0.5 to 1.6, and it predicted the changes between one laboratory's films no better than assuming none. In–Zn and In–Ga–Zn oxides read 0.45 to 0.75, and no oxide of Hf or Zr could be checked. Other temperatures are nearly unchecked, and the cold values can be much lower still, as Si₃N₄'s was at 100 K.", "at_300_k_w_per_m_k": 0.778, "along_x_y_and_z_at_300_k_w_per_m_k": [0.81, 0.728, 0.795], "by_temperature_w_per_m_k": {"100 K": 0.433, "150 K": 0.571, "200 K": 0.665, "250 K": 0.731, "300 K": 0.778, "400 K": 0.835, "500 K": 0.867, "600 K": 0.886}}, "dielectric_response": {"method": "Perturbation theory in r²SCAN+rVV10 by our DFT code, on a shifted 2×2×2 mesh, with the ions' part from the harmonic modes at Γ. One soft mode can dominate that part in a cell.", "known_error": "These weren't themselves checked against measurements. In 356 oxide cells both constants were a median 2% above those of a method in VASP, whose static constant erred by about 25% against measured oxides. That one was 1.6 to 1.8 times too high for five of nine films with much La or Zr, and only 0.4 to 0.6 of the four highest measured constants, those of Nb₂O₅, SrTa₂O₆, LaLuO₃ and a bismuth borate.", "electronic_dielectric_constant": 3.9, "static_dielectric_constant": 11.8, "mean_born_charges_e": {"Ga": 2.98, "O": -2.01, "Sn": 3.95, "Zn": 2.22}}, "run_times": ["r²SCAN+rVV10 relaxation, perturbation theory with a field and Allen–Feldman sums in our DFT code (101 atoms): 732 s on 16 vCPUs (AMD EPYC)."]}